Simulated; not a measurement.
{"formula": "Au2(Se2O5)(SeO3)2", "space_group": "C2/c", "property": "band gap under pressure", "method": {"name": "r²SCAN, from cells of slightly less and more volume with the shape and atoms relaxed, at 0 K", "program": "dft", "known_error": "In our tests of r²SCAN on nine mostly stiff crystals without moments, the gap's dE/d ln V was on average 1.0 eV from the measured one and its dE/dP 7 meV per GPa, though a soft crystal's error per GPa can be many times that."}, "notes": ["The slopes leave out spin–orbit coupling, which can change them.", "The remaining notes are on the crystal's structure and ground state.", "In our tests on compounds of Rh, Ir, Pd, Pt or Au with oxygen or a halogen, the gap in r²SCAN was typically 30 to 50% narrower than HSE06's, which may itself be too wide."], "caution": "Some of these results are doubtful; see the notes after them.", "values": {"gap_slope_with_pressure_meV_per_GPa": 52.8, "gap_slope_with_log_volume_eV": -1.2, "least_direct_gap_slope_with_log_volume_eV": null, "hydrostatic_bulk_modulus_GPa": 22.6}, "structure": {"cell": {"a": 20.503, "b": 4.189, "c": 13.412, "beta": 115.25}, "sites": [["Au", "4a", 0, 0, 0], ["Au", "4c", 0.25, 0.25, 0], ["Se", "8f", 0.0757, 0.2509, 0.2486], ["Se", "8f", 0.1675, 0.2377, 0.5877], ["O", "4e", 0, 0.0173, 0.25], ["O", "8f", 0.0342, 0.3575, 0.1096], ["O", "8f", 0.0966, 0.0102, 0.499], ["O", "8f", 0.1285, 0.0451, 0.7537], ["O", "8f", 0.1772, 0.4122, 0.4777], ["O", "8f", 0.2337, 0.0501, 0.1243]], "relaxed_in": "r²SCAN", "starting_structure": "a measured one from the Crystallography Open Database"}, "ground_state": {"method": "r²SCAN", "program": "dft", "energy_above_hull_meV_per_atom": 0, "band_gap_eV": 1.94, "band_gap_with_spin_orbit_eV": 1.99, "magnetic_order": "none"}, "notes_on_the_results": {"notes": ["With 2% less and more volume (steps of 0.02 in ln V), and the shape and atoms relaxed, the pressure changes by +0.50 and −0.41 GPa, which is a bulk modulus of 22.6 GPa. Each 1% of volume changes a by 0.15%, b by 0.32% and c by 0.32%, and the angles too.", "The r²SCAN gap changes by +21 meV when squeezed and by −26 meV when stretched, so dE/d ln V is −1.20 eV and dE/dP is 52.8 meV per GPa.", "The least direct gap changes by +2 meV when squeezed and by −11 meV when stretched. Those make no single slope. The squeezed side alone gives a dE/d ln V of −0.09 eV and the stretched side −0.57, and neither counts as a result."]}, "run_times": {"this_property": ["r²SCAN relaxation in a fixed cell, 9 runs (34 atoms, 81 k-points): from 31 s (2 steps) to 96 s (8 steps) on 16 vCPUs (AMD EPYC), summing to 8.6 min.", "r²SCAN single point with band energies, 3 runs (34 atoms, 24 k-points, bands at 33 k-points): 18 to 23 s each on 16 vCPUs (AMD EPYC), summing to 61 s.", "Together these used 2.6 vCPU-hours."]}}